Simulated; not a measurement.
{"material": "amorphous SiO₂/largely crystalline HfO₂ with an oxide layer of Gd", "family": "dipole layers between amorphous silica and largely crystalline hafnia", "design": {"dopant": "Gd", "codopant": null, "share": 50}, "added_cations_1e14_per_cm2": {"Gd": 7.26}, "method": "Learned potentials made this structure. NEP89 quenched the two films, and PET-MAD relaxed them, and then, with every mass set to 25 u, melted the middle of the stack at 5000 K, held it at 3200 K for 4.5 ps, cooled it to 1400 K in 9 ps and then to 100 K, and relaxed it. r²SCAN in VASP at 420 eV (PAW, Γ point, dipole correction) then relaxed it for up to 12 steps, towards 0.12 eV/Å. Atoms tagged 0 stayed where the potentials put them, and those tagged 2 moved as one body. A threshold shift is the vacuum step of a blank, which is the same stack with a layer of HfO₂, less this stack's. The learned potential is poor for open 4f shells, so it melted Y in place of Gd, and only the DFT relaxation tells the two apart. There Gd is trivalent, with its 4f electrons held in the core, so their levels are left out of the gap. Our DFT code has no PAW file of Eu, Gd or Yb with 4f in the core, so VASP calculated these cells. The undoped ones are our DFT code's.", "check_against_measurements": "This method missed its check: for six elements, differences between mean shifts were 0.32 V off, where 0.25 was allowed and predicting no change gives 0.44. That supports a large change's direction, and not its size. The other quantities are unchecked. Measured with Gd alone, in other stacks: about −0.35 V from a cap of unknown dose, though +0.11 V without the gate's silicon overlayer (Caraveo-Frescas et al., Applied Physics Letters, 2012).", "limits": "There is no silicon channel, gate metal or fixed charge, and the layer was put at the interface by hand. The potentials have no explicit long-range electrostatics. PET-MAD's energies favour large dipoles more than r²SCAN's do, so it probably exaggerates differences between layers. The slab's free faces can set its gap. The melt's height is fixed by an assumed volume for each oxide, which the added thickness mostly repeats.", "note": "This is one small glass. Its step scatters from glass to glass by 0.6 to 1.2 V, depending on the layer, so only the mean of many is a prediction. A state's shares are of its weight inside VASP's PAW spheres, and another division would give other shares.", "zero_of_the_shifts": "The blank only adds HfO₂ to HfO₂, which should shift nothing, yet its vacuum step lies 0.26 ± 0.05 V from that of the stack with no layer, for an unknown cause. So the zero of these shifts is unsure by about that much, and those from the blank were mostly more negative than the measured ones.", "threshold_shift_of_all_cells_V": {"mean": -0.396, "standard_error": 0.07, "cells": 127, "mean_from_the_stack_with_no_layer": -0.132}, "r2SCAN": {"vacuum_step_hafnia_less_silica_eV": -1.736, "slab_gap_eV": 4.206, "highest_filled_state_shares": {"O": 0.91, "Si": 0.0, "Hf": 0.04, "Gd": 0.05}, "lowest_empty_state_shares": {"O": 0.14, "Si": 0.0, "Hf": 0.86, "Gd": 0.0}, "threshold_shift_V": -0.187, "largest_force_left_eV_per_angstrom": 0.173, "dopants": {"Gd": {"effective_coordination_number": 5.47, "oxygen_bond_angstrom": 2.284, "share_of_its_oxygens_on_Si": 0.53, "share_of_its_oxygens_on_Hf": 0.63}}, "Si_O_Si_bridges": 39, "oxygens_on_one_Si": 18, "O_O_bonds": 0}, "structure_from_the_learned_potentials": {"cell_angstrom": [10.5, 10.5, 29.0], "elements": "O O O O O Si O Si O O O O Si O Si O Si O Si O O O O Si O Si Si Si O Si O O O Si O Si Si O Si Si O O Si O O Si O Si O O O O O O O Si Si O O O O Si O O O O O O Si O O Si O O O O Hf O Hf Hf Hf Hf O O O O O O O Hf O O O O O O Hf O Hf Hf O O O O O O Hf O O O O Hf O Hf O O O Hf O Hf O O O O Hf O O O O O Hf Hf Hf O O Hf Hf O O Hf O Hf Hf Hf Gd O O O O Gd O Gd O Gd Gd O O Gd Gd O O O O Gd", "tags": "11101000101010011001111111101001000111111101001000110011101000000100001011211122222121222121112122121111212211212121222222112212221211111211211211111111111111111111", "positions_angstrom": [[3.808, 2.253, 9.942], [2.7, 7.532, 9.936], [5.135, 6.996, 11.008], [7.817, 4.798, 8.155], [0.958, 4.306, 12.099], [1.522, 1.25, 6.404], [5.402, 3.393, 7.898], [4.64, 0.647, 6.535], [6.28, 0.276, 15.613], [2.52, 8.545, 5.584], [3.868, 4.948, 9.88], [1.077, 5.396, 6.885], [4.322, 0.785, 9.587], [9.558, 6.74, 8.116], [8.636, 4.002, 6.999], [9.459, 0.92, 9.356], [3.654, 6.433, 10.667], [3.071, 0.876, 6.29], [10.462, 2.067, 8.757], [6.147, 10.08, 13.01], [4.106, 9.486, 14.589], [7.477, 6.491, 10.026], [6.314, 2.173, 12.589], [10.189, 3.907, 11.13], [0.824, 3.687, 17.549], [1.155, 0.574, 12.816], [5.691, 9.722, 14.533], [1.106, 8.886, 6.301], [9.08, 3.265, 12.056], [4.436, 5.568, 5.903], [0.708, 10.421, 5.841], [0.211, 0.016, 11.599], [4.964, 9.688, 5.902], [10.241, 6.297, 6.697], [1.336, 2.779, 5.798], [2.651, 8.796, 14.681], [5.979, 3.722, 13.013], [8.103, 0.618, 11.658], [6.486, 0.703, 11.893], [9.325, 0.008, 10.692], [2.925, 5.865, 11.981], [0.497, 2.888, 10.068], [2.011, 4.146, 6.431], [9.004, 8.957, 10.613], [1.316, 8.785, 7.928], [4.153, 4.334, 8.383], [6.988, 4.059, 14.241], [5.995, 3.208, 6.374], [0.04, 7.7, 5.919], [4.352, 5.691, 7.524], [9.639, 5.1, 10.154], [2.386, 1.458, 12.386], [7.597, 3.036, 6.268], [9.241, 5.176, 6.029], [3.116, 10.141, 9.599], [0.884, 3.514, 15.91], [6.569, 6.283, 11.357], [9.753, 3.099, 7.74], [0.134, 1.281, 13.842], [5.626, 4.54, 5.509], [3.855, 8.33, 7.823], [4.02, 8.399, 6.193], [4.667, 7.1, 5.457], [5.421, 1.825, 5.77], [1.115, 1.322, 7.949], [5.551, 0.432, 10.627], [2.792, 3.655, 7.784], [5.012, 0.698, 8.119], [2.661, 8.774, 8.845], [3.067, 4.83, 5.389], [6.207, 4.721, 11.738], [8.626, 5.834, 9.084], [9.972, 3.737, 15.206], [8.498, 7.344, 16.263], [2.068, 2.181, 23.61], [7.337, 2.901, 17.796], [3.603, 9.714, 19.479], [9.13, 8.429, 19.863], [7.318, 8.578, 23.183], [2.066, 5.992, 22.088], [0.317, 8.58, 23.186], [0.318, 3.328, 23.185], [7.318, 7.105, 21.795], [9.006, 0.554, 19.903], [0.317, 9.83, 21.601], [0.407, 0.86, 18.011], [0.318, 1.857, 21.795], [5.568, 7.434, 23.609], [0.318, 4.58, 21.602], [1.494, 5.833, 13.439], [9.065, 9.872, 23.556], [4.232, 8.163, 18.358], [3.736, 5.577, 17.782], [5.513, 5.993, 16.036], [9.066, 2.181, 23.609], [9.078, 5.704, 19.955], [3.818, 8.578, 23.186], [7.316, 1.856, 21.795], [8.005, 9.444, 16.175], [5.566, 5.992, 22.087], [1.633, 9.734, 13.747], [2.124, 5.765, 19.933], [6.975, 8.194, 18.272], [4.422, 3.801, 13.504], [2.067, 7.432, 23.611], [9.722, 9.153, 17.559], [5.566, 0.743, 22.084], [9.067, 7.432, 23.61], [5.494, 5.805, 19.853], [7.414, 5.634, 18.013], [3.815, 4.578, 21.604], [0.202, 9.785, 19.418], [7.317, 9.829, 21.599], [5.574, 6.685, 17.99], [3.815, 9.828, 21.602], [3.61, 0.487, 17.953], [2.065, 9.873, 23.559], [2.066, 0.743, 22.086], [0.317, 7.106, 21.796], [9.067, 0.744, 22.084], [5.567, 2.182, 23.61], [5.566, 4.624, 23.561], [6.549, 8.406, 14.981], [2.669, 7.24, 14.298], [7.317, 3.328, 23.186], [3.817, 1.856, 21.796], [1.67, 2.056, 15.977], [3.817, 7.105, 21.799], [7.315, 4.579, 21.602], [2.064, 4.623, 23.562], [7.424, 4.218, 19.426], [9.067, 5.993, 22.086], [7.455, 9.622, 19.586], [5.553, 3.202, 19.622], [0.235, 6.219, 18.024], [2.158, 1.924, 18.124], [3.849, 4.359, 19.47], [9.066, 4.622, 23.558], [2.017, 0.546, 19.964], [8.924, 1.695, 18.026], [5.568, 9.874, 23.558], [0.407, 4.655, 19.408], [8.945, 7.102, 18.246], [3.817, 3.328, 23.186], [2.193, 7.193, 17.772], [9.163, 9.477, 14.582], [7.437, 0.258, 17.935], [1.813, 8.615, 19.297], [7.325, 6.908, 12.661], [0.414, 0.05, 15.733], [5.556, 0.11, 19.862], [4.087, 4.392, 15.766], [1.993, 8.893, 16.17], [9.058, 8.345, 12.68], [5.576, 1.571, 17.997], [2.145, 3.236, 19.636], [10.382, 6.798, 13.259], [8.767, 2.413, 14.016], [7.306, 6.248, 14.884], [3.897, 3.046, 17.502], [1.913, 4.641, 15.19], [9.297, 3.254, 19.364], [8.997, 1.12, 16.088], [2.969, 3.321, 11.584]]}, "structure_after_r2SCAN": {"cell_angstrom": [10.5, 10.5, 29.0], "elements": "O O O O O Si O Si O O O O Si O Si O Si O Si O O O O Si O Si Si Si O Si O O O Si O Si Si O Si Si O O Si O O Si O Si O O O O O O O Si Si O O O O Si O O O O O O Si O O Si O O O O Hf O Hf Hf Hf Hf O O O O O O O Hf O O O O O O Hf O Hf Hf O O O O O O Hf O O O O Hf O Hf O O O Hf O Hf O O O O Hf O O O O O Hf Hf Hf O O Hf Hf O O Hf O Hf Hf Hf Gd O O O O Gd O Gd O Gd Gd O O Gd Gd O O O O Gd", "tags": "11101000101010011001111111101001000111111101001000110011101000000100001011211122222121222121112122121111212211212121222222112212221211111211211211111111111111111111", "positions_angstrom": [[3.823, 2.277, 9.891], [2.652, 7.552, 9.932], [5.06, 6.946, 10.984], [7.817, 4.798, 8.155], [0.768, 4.313, 12.129], [1.522, 1.25, 6.404], [5.402, 3.393, 7.898], [4.64, 0.647, 6.535], [6.029, 0.336, 15.425], [2.52, 8.545, 5.584], [3.776, 4.958, 9.861], [1.077, 5.396, 6.885], [4.275, 0.787, 9.549], [9.558, 6.74, 8.116], [8.636, 4.002, 6.999], [9.381, 0.959, 9.268], [3.562, 6.426, 10.655], [3.071, 0.876, 6.29], [10.462, 2.067, 8.757], [6.15, 9.976, 12.884], [3.974, 9.427, 14.292], [7.455, 6.435, 10.043], [6.214, 2.088, 12.492], [10.089, 3.91, 11.07], [0.281, 3.676, 17.274], [1.057, 0.507, 12.563], [5.548, 9.69, 14.38], [1.106, 8.886, 6.301], [8.863, 3.261, 11.804], [4.436, 5.568, 5.903], [0.708, 10.421, 5.841], [0.114, -0.098, 11.379], [4.964, 9.688, 5.902], [10.241, 6.297, 6.697], [1.336, 2.779, 5.798], [2.496, 8.827, 14.506], [5.808, 3.633, 12.869], [8.045, 0.594, 11.573], [6.422, 0.636, 11.789], [9.21, -0.032, 10.528], [2.758, 5.915, 11.95], [0.498, 2.88, 10.078], [2.011, 4.146, 6.431], [8.768, 8.954, 10.423], [1.316, 8.785, 7.928], [4.153, 4.334, 8.383], [6.747, 3.966, 14.14], [5.995, 3.208, 6.374], [0.04, 7.7, 5.919], [4.352, 5.691, 7.524], [9.698, 5.139, 10.094], [2.334, 1.315, 12.123], [7.597, 3.036, 6.268], [9.241, 5.176, 6.029], [3.065, 10.166, 9.562], [0.545, 3.644, 15.635], [6.472, 6.183, 11.306], [9.753, 3.099, 7.74], [0.061, 1.336, 13.523], [5.626, 4.54, 5.509], [3.855, 8.33, 7.823], [4.02, 8.399, 6.193], [4.667, 7.1, 5.457], [5.421, 1.825, 5.77], [1.115, 1.322, 7.949], [5.476, 0.338, 10.56], [2.792, 3.655, 7.784], [5.012, 0.698, 8.119], [2.661, 8.774, 8.845], [3.067, 4.83, 5.389], [6.095, 4.615, 11.6], [8.626, 5.834, 9.084], [9.693, 3.9, 14.822], [8.526, 7.496, 15.952], [1.856, 2.374, 23.239], [7.185, 3.109, 17.478], [3.412, 9.901, 19.121], [8.924, 8.618, 19.537], [7.106, 8.772, 22.812], [1.854, 6.186, 21.717], [0.105, 8.773, 22.815], [0.106, 3.522, 22.814], [7.106, 7.299, 21.424], [8.825, 0.736, 19.582], [0.105, 10.024, 21.23], [0.222, 0.989, 17.728], [0.106, 2.05, 21.425], [5.356, 7.627, 23.238], [0.106, 4.774, 21.232], [1.236, 5.941, 13.308], [8.853, 10.066, 23.186], [4.088, 8.344, 18.063], [3.583, 5.758, 17.488], [5.339, 6.11, 15.745], [8.854, 2.374, 23.238], [8.845, 5.91, 19.61], [3.606, 8.772, 22.816], [7.104, 2.049, 21.424], [7.847, 9.558, 15.985], [5.355, 6.186, 21.716], [1.479, 9.694, 13.531], [1.898, 5.94, 19.585], [6.839, 8.394, 17.875], [4.232, 3.704, 13.279], [1.855, 7.625, 23.241], [9.573, 9.3, 17.275], [5.354, 0.936, 21.714], [8.855, 7.625, 23.24], [5.356, 5.979, 19.488], [7.249, 5.825, 17.601], [3.603, 4.772, 21.233], [0.015, 9.945, 19.102], [7.105, 10.023, 21.229], [5.394, 6.878, 17.637], [3.603, 10.022, 21.231], [3.386, 0.653, 17.591], [1.853, 10.067, 23.189], [1.854, 0.937, 21.715], [0.106, 7.3, 21.425], [8.855, 0.937, 21.713], [5.355, 2.376, 23.239], [5.354, 4.818, 23.191], [6.432, 8.43, 14.903], [2.45, 7.224, 14.326], [7.105, 3.521, 22.815], [3.605, 2.05, 21.426], [1.43, 2.242, 15.691], [3.605, 7.298, 21.428], [7.103, 4.773, 21.231], [1.852, 4.816, 23.192], [7.179, 4.427, 19.08], [8.856, 6.186, 21.716], [7.276, 9.814, 19.238], [5.344, 3.396, 19.244], [0.031, 6.305, 17.7], [1.95, 2.072, 17.8], [3.645, 4.523, 19.121], [8.855, 4.815, 23.188], [1.842, 0.752, 19.622], [8.805, 1.956, 17.766], [5.356, 10.067, 23.188], [0.165, 4.796, 19.095], [8.786, 7.265, 17.94], [3.605, 3.521, 22.816], [1.984, 7.322, 17.46], [8.917, 9.744, 14.351], [7.347, 0.462, 17.626], [1.638, 8.81, 18.98], [7.166, 6.782, 12.649], [0.256, 0.167, 15.477], [5.365, 0.286, 19.472], [3.839, 4.574, 15.447], [1.885, 9.098, 15.985], [8.702, 8.435, 12.561], [5.413, 1.702, 17.539], [1.909, 3.448, 19.243], [10.196, 6.977, 13.075], [8.558, 2.309, 13.754], [7.305, 6.106, 14.842], [3.644, 3.228, 17.194], [1.603, 4.812, 15.072], [9.021, 3.452, 19.191], [8.871, 1.35, 15.85], [2.771, 3.296, 11.468]]}, "run_times": ["melt and quench of 2 cells with the learned potential PET-MAD, 64 runs (164 atoms): 2,354 to 4,982 s each on 4 vCPUs (AMD EPYC, Intel Xeon).", "r²SCAN relaxation in VASP, 128 runs (164 atoms): 1,077 to 14,718 s each on 16 vCPUs (AMD EPYC, Intel Xeon).", "HSE06 single point in VASP, 4 runs (164 atoms): 1,086 to 1,858 s each on 16 vCPUs (AMD EPYC)."]}